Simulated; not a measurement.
{"formula": "La3Ta2As2N4", "space_group": "I4/mmm", "property": "plasma frequency and Fermi velocity", "method": {"name": "r²SCAN", "program": "The DFT code and BoltzTraP2 26.3.1", "known_error": "In our tests on 28 metals, its plasma frequencies missed the measured ones by 13% in the median and were mostly too high, most of all in the magnets Fe and FeSn, at 1.7 and 2.6 times the measured."}, "notes": ["BoltzTraP2 interpolated the bands from 273 irreducible k-points. The sums over the Fermi surface are at 300 K, without spin–orbit coupling. The plasma frequency is Drude's, unscreened. All electrons are taken to have one mean free path λ, which isn't calculated. Correlations that make electrons heavier are left out."], "structure": {"cell": {"a": 4.159, "c": 22.662}, "sites": [["La", "2a", 0, 0, 0], ["La", "4e", 0, 0, 0.1608], ["Ta", "4e", 0, 0, 0.4152], ["As", "4e", 0, 0, 0.3034], ["N", "8g", 0, 0.5, 0.0755]], "relaxed_in": "r²SCAN", "starting_structure": "a calculated one from the Alexandria database"}, "values": {"plasma_frequency_eV": 2.23, "rms_fermi_velocity_1e5_m_per_s": 5.16, "resistivity_times_mean_free_path_1e-16_ohm_m2": 51.7, "lowest_plasma_frequency_eV": 0.3, "highest_plasma_frequency_eV": 2.72, "resistivity_times_mean_free_path_along_best_axis_1e-16_ohm_m2": 34.7, "resistivity_times_mean_free_path_along_worst_axis_1e-16_ohm_m2": null}, "ground_state": {"method": "r²SCAN", "program": "dft", "energy_above_hull_meV_per_atom": 95, "magnetic_order": "none"}, "notes_on_the_results": {"notes": ["The plasma frequency is 2.72 eV in the ab plane and 0.30 along c, with a root mean square of 2.23. On their own k-mesh, these sums have 0.13 states per eV and atom at the Fermi level.", "The resistivity times λ is 34.7 × 10⁻¹⁶ Ω m² in the ab plane and 2500 along c, with a harmonic mean of 51.7. A product of over 999 isn't given as a value, since it is only rough, and the k-mesh's noise can make it far too low."]}, "run_times": {"this_property": ["r²SCAN single point with band energies (11 atoms, 256 k-points, bands at 51 k-points): 21 s on 4 vCPUs (AMD EPYC).", "r²SCAN single point with band energies, 4 runs (11 atoms, 256 k-points): from 9 s (bands at 106 k-points) to 25 s (bands at 320 k-points) on 16 vCPUs (AMD EPYC), summing to 68 s.", "BoltzTraP2, band interpolation and Boltzmann transport, 3 runs (11 atoms, 4 bands): from 3 s (106 irreducible k-points) to 4 s (273 irreducible k-points) on 4 vCPUs (AMD EPYC), summing to 11 s.", "Together these used 20 vCPU-minutes."]}}